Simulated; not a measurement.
{"formula": "NaPuO(PO4)", "space_group": "C2/c", "property": "relaxed structure and formation energy", "method": {"name": "r²SCAN+U (U = 1 eV on Pu)", "program": "dft", "known_error": "On 18 oxides and halides of Np and Pu in our tests, each left out of the fit of its elements' energies, it missed measured formation enthalpies by 0.04 eV per atom on average, but, partly against estimated enthalpies, it put some halides 0.05 to 0.27 too low."}, "notes": ["A learned potential took the relaxation's first steps, and DFT finished it. No distortion of lower symmetry was looked for, except any that an order of spins or orbitals brings, so the crystal may be unstable against one.", "The values with spin–orbit coupling rest on a further run, with no atom moved and the spins started along c. All the others leave it out.", "The hull is built from a list of measured and predicted phases of these elements, in the same method. Most of those were relaxed by a learned potential and then loosely by DFT, which in a few left the potential's cell as it was.", "The energies of the metals with a U, and of O₂, F₂ and Cl₂, each have a shift that is fitted to measured formation enthalpies.", "The density takes Pu's mass number as 244.", "A label such as O1 counts that element's sites, in the structure's order.", "The formation energy is relative to bcc Na, Pu's fitted energy, black P (measured enthalpies usually start from red P or else from white P, which lies higher) and O₂'s fitted energy.", "Our list of phases has no other structure of this formula, so none was compared.", "The moments on plutonium are the spins alone, without the orbital moment, which opposes the spin and is usually as large or larger. The real moments on plutonium, and their order, may be quite different, or they may vanish.", "Plutonium has no stable isotope, so this crystal is radioactive.", "The formation energy isn't corrected for spin–orbit coupling.", "In our tests on NpO₂ and PuO₂, the gap in r²SCAN+U was 0.9 to 1.4 eV too narrow (against the measured gaps in McCleskey et al., J. Appl. Phys. 113, 013515, 2013).", "r²SCAN+U can choose the wrong magnetic order, or give one to a crystal that really has none."], "caution": "Some of these results are doubtful; see the notes after them.", "structure": {"cell": {"a": 7.306, "b": 9.034, "c": 7.762, "beta": 115.09}, "sites": [["Na", "4e", 0, 0.3374, 0.25], ["Pu", "4a", 0, 0, 0], ["P", "4e", 0, 0.6701, 0.25], ["O", "4e", 0, 0.0876, 0.25], ["O", "8f", 0.085, 0.2314, 0.6381], ["O", "8f", 0.1658, 0.4329, 0.8883]], "relaxed_in": "r²SCAN+U (U = 1 eV on Pu)", "before_relaxation": {"source": "a calculated one from the Alexandria database", "space_group": "C2/c", "cell": {"a": 7.307, "b": 9.09, "c": 7.756, "beta": 114.21}, "sites": [["Na", "4e", 0, 0.3364, 0.25], ["Pu", "4a", 0, 0, 0], ["P", "4e", 0, 0.67, 0.25], ["O", "4e", 0, 0.0847, 0.25], ["O", "8f", 0.0844, 0.2315, 0.6346], ["O", "8f", 0.1666, 0.4333, 0.8862]]}}, "values": {"formation_energy_eV_per_atom": -2.89, "energy_above_hull_meV_per_atom": 36, "band_gap_eV": 1.42, "gap_is_direct": false, "least_direct_gap_eV": 1.43, "density_g_per_cm3": 5.41, "volume_Å3_per_atom": 14.5, "magnetic_order": "ferromagnetic", "kind_of_order_is_decided_in_this_method": false, "net_moment_μB_per_formula_unit": 4.0, "band_gap_with_spin_orbit_eV": 1.51, "dimensions_of_bonding": 3, "is_polar": false, "nearest_neighbours_Å": {"P–O": 1.54, "Pu–O": 2.1, "Na–O": 2.26}, "neighbours": {"Na": "7 O (3 at 2.26 to 2.41 and 4 at 2.85 to 2.96 Å)", "Pu": "6 O (2 at 2.10, 2 at 2.30 and 2 at 2.31 Å) [PuO₆ octahedron, uneven bonds]", "P": "4 O (2 at 1.54 and 2 at 1.55 Å)", "O1": "2 Pu at 2.10 Å and 1 Na at 2.26 Å", "O2": "1 P at 1.55 Å, 1 Pu at 2.31 Å and 2 Na at 2.85 and 2.96 Å", "O3": "1 P at 1.54 Å, 1 Pu at 2.30 Å and 1 Na at 2.41 Å"}, "shortest_distances_of_other_pairs_Å": {"Na–P": 3.01, "Na–Pu": 3.61, "Pu–Pu": 3.88}, "lowest_mixture_of_other_formulas": [{"formula": "Na4P2O7", "space_group": "P2_12_12_1", "share_of_atoms": 0.406, "formation_energy_eV_per_atom": -2.502, "structure_is_from": "the Materials Project"}, {"formula": "Pu2O(PO4)2", "space_group": "Cmce", "share_of_atoms": 0.406, "formation_energy_eV_per_atom": -3.032, "structure_is_by_analogy": true}, {"formula": "PuO2", "space_group": "Fm-3m", "share_of_atoms": 0.188, "formation_energy_eV_per_atom": -3.613, "structure_is_from": "the Materials Project"}], "energy_above_that_mixture_meV_per_atom": 36}, "notes_on_the_results": {"notes": ["Through its 7 O, Na shares edges with 2 Na, 4 Pu and 1 P, and corners with 4 P. Through its 6 O, Pu shares edges with 4 Na, and corners with 2 Pu (Pu–O–Pu 136°) and 4 P. Through its 4 O, P shares an edge with 1 Na, and corners with 4 Na and 4 Pu.", "The magnetic order is undecided, since the lowest states are too close to rank with confidence.", "Occupations of the f shells' natural orbitals, out of 1 for each spin, with U = 1 eV on Pu: Pu, majority 0.99 × 2, 0.98 × 2, 0.23, 0.14, 0.11 and minority 0.16, 0.09 × 2, 0.04 × 2, 0.02, 0.00. These 5f orbitals are found without spin–orbit coupling, which would mix them, so the real states are combinations of them.", "The electrons with a U may settle in several states, and this is the lowest that a search found in this cell.", "The band gap is indirect, from the zone-boundary point k = (0, 1, 0) to a point near k = (0.39, 0.01, −0.01). Both edges of the gap belong to the majority spin. The least direct gap within one spin lies at the zone-boundary point k = (0.5, 0.5, 0). Here k is in the reciprocal axes of the conventional cell."]}, "run_times": {"relaxation_and_ground_state": ["The learned potential PET-OMat, first guess at the structure, which DFT may not use (16 atoms): 10 s on 4 vCPUs (Intel Xeon).", "r²SCAN+U single point, 8 runs (16 atoms, spin-polarised): from 20 s (24 k-points, light settings) to 2.2 min (45 k-points) on 4 vCPUs (Intel Xeon), summing to 6.6 min.", "r²SCAN+U single point, 11 runs (spin-polarised): from 20 s (16 atoms, 45 k-points, light settings) to 4.7 min (32 atoms, 96 k-points) on 16 vCPUs (Intel Xeon), summing to 12 min.", "r²SCAN+U search for the lowest filling of the orbitals, 2 runs (16 atoms, 12 k-points, spin-polarised, light settings): 24 to 93 s each on 4 vCPUs (Intel Xeon).", "r²SCAN+U relaxation (16 atoms, 45 k-points, spin-polarised, 8 steps): 67 s on 16 vCPUs (AMD EPYC).", "r²SCAN+U single point with band energies, 2 runs (16 atoms, 192 k-points, spin-polarised): 29 s (bands at 47 k-points) and 42 s (bands at 107 k-points) on 16 vCPUs.", "r²SCAN+U single point with band energies (16 atoms, 30 k-points, bands at 18 k-points, spin-polarised): 52 s on 4 vCPUs (Intel Xeon).", "r²SCAN+U+SOC single point with band energies (16 atoms, 30 k-points, bands at 18 k-points): 4.5 min on 16 vCPUs (Intel Xeon).", "Together these used 5.7 vCPU-hours."]}}